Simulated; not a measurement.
{"formula": "Mg2CrV3S8", "space_group": "R-3m", "property": "refractive index and optical absorption", "method": {"name": "r²SCAN by independent particles, moved to HSE06's gap, without excitons, local fields, phonons or spin–orbit coupling", "program": "dft", "known_error": "We have no test on magnets, and in our tests on 54 other crystals with direct gaps over 1.2 eV, it missed the refractive index measured below the gap by 3% on average."}, "notes": ["HSE06 can open a false gap in a magnetic chalcogenide, pnictide or intermetallic compound of V, Cr, Fe, Co or Ni that is really a metal, or make a real gap far too wide: in one of our tests three times the measured one.", "The onsets share the error of HSE06's gap. In our tests on 44 magnetic insulators of 3d metals, HSE06 missed the measured gap, mostly an edge of absorption, by 0.7 eV on average, and was usually too wide.", "Coordinates of k are in the reciprocal axes of the conventional cell.", "The remaining notes are on the crystal's structure and ground state.", "r²SCAN can choose the wrong magnetic order, or give one to a crystal that really has none."], "caution": "Some of these results are doubtful; see the notes after them.", "structure": {"cell": {"a": 7.176, "c": 18.021}, "sites": [["Mg", "6c", 0, 0, 0.3744], ["Cr", "3a", 0, 0, 0], ["V", "9d", 0.5, 0, 0.5], ["S", "6c", 0, 0, 0.2389], ["S", "18h", 0.1503, 0.8497, 0.0855]], "relaxed_in": "r²SCAN", "starting_structure": "a calculated one from the Alexandria database"}, "values": {"refractive_index_at_long_wavelengths": 2.7, "electronic_permittivity": 7.28, "refractive_index_at_589_nm": 3.13, "refractive_index_at_589_nm_by_polarisation": {"across c": 3.29, "along c": 2.81}, "birefringence_at_long_wavelengths": 0.231, "birefringence_at_589_nm": 0.474, "abbe_number": null, "onset_of_direct_absorption_at_1_per_μm_eV": 1.91, "onset_above_band_gap_eV": 0.0, "onset_of_direct_absorption_at_10_per_μm_eV": 1.93, "direct_absorption_at_589_nm_per_μm": 17, "efficiency_of_an_ideal_solar_cell_0.5_μm_thick_by_direct_absorption_percent": 24.8}, "ground_state": {"method": "r²SCAN", "program": "dft", "energy_above_hull_meV_per_atom": 42, "magnetic_order": "ferromagnetic"}, "notes_on_the_results": {"notes": ["Every transition is moved up by 1.49 eV, which makes the least direct gap 1.91 eV, as in HSE06. That is also its band gap.", "The transition across r²SCAN's least direct gap, at a point near k = (0.13, 0, 1.33), is weak: its Kane energy 2|p|²/m is 0.07 eV, as a mean over polarisations (0.10 across c and 0.00 along c). That is summed over the 2 transitions within about 0.03 eV of the lowest. No transition at that point up to 3.0 eV higher has a mean Kane energy of 1 eV. But absorption is strong just above that gap, so the transition across the least direct gap doesn't describe the edge.", "The polarisations' onsets lie close together: their spread, from where one reaches 1 per μm to where all do, is 0.07 eV.", "Up to 9 eV, the mean ε₂, smoothed by 0.1 eV, has peaks of 6.2 at 2.3 eV and 8.3 at 6.5 eV.", "Light of 589 nm lies above the direct gap, so the index there is the real part of a complex one, which we haven't tested and which can change fast with the wavelength. The mean index doesn't rise from 656 nm to 486, where it is 3.67 and 2.36, so it has no Abbe number.", "Sunlight (AM1.5G) offers 16.7 mA/cm² above the band gap of 1.91 eV, of which a film 500 nm thick on a mirror, with no reflection at its front, absorbs 16.7. With only the radiative loss of a perfect absorber with that gap, a film's efficiency would be 24.8%. That is as uncertain as the absorption near the edge.", "The shift exceeds the gap that it corrects, so the strength of the absorption near the edge is uncertain. Where that absorption is strong, the index is uncertain too, even at long wavelengths. In a magnet one shift for all transitions is crude, and those within an ion's own shell, which colour many such crystals, are missing.", "The remaining notes are on the crystal's structure and ground state.", "The crystal's relaxation began in space group R3m with 14 atoms in the primitive cell, and ended within 0.03 Å of the higher symmetry of space group R-3m.", "Calculated moments can open a gap as narrow as this crystal's in one that is really a metal, as r²SCAN's do in TaSe₂, though a real gap may also be wider."]}, "run_times": {"this_property": ["HSE06 single point with band energies (14 atoms, 3×3×3 k-mesh, bands at 5 k-points, spin-polarised): 45 s on 16 vCPUs (AMD EPYC).", "r²SCAN single point with independent-particle optics (14 atoms, 162 k-points, 81-point k-mesh for the optics, 138 bands, k·p interpolation between the k-points, spin-polarised): 1.9 min on 4 vCPUs (AMD EPYC).", "r²SCAN single point with independent-particle optics (14 atoms, 162 k-points, 1 k-point for the optics, 38 empty bands, spin-polarised): 1.7 min on 4 vCPUs (AMD EPYC).", "Together these used 26 vCPU-minutes."]}}